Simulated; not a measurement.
{"formula": "Li6WN4", "space_group": "P4_2/nmc", "property": "elastic stiffness", "method": {"name": "r²SCAN, from the stresses under strains of about 1% with the atoms relaxed, at 0 K", "program": "dft", "known_error": "In our tests of r²SCAN on semiconductors and insulators without moments, the bulk modulus was typically 6% from the measured one (167 crystals), and the shear modulus 4%, mostly too high (57)."}, "notes": ["The constants are the independent ones, in Voigt's notation, with x along a and y in the plane of a and b.", "The first three moduli are a polycrystal's, as Hill's means of Reuss's and Voigt's bounds, and they give the sound speeds and the Debye temperature. The hydrostatic bulk modulus is a single crystal's, in the limit of zero pressure. The minimum conductivity is Cahill's estimate of what vibrations alone would carry in the same solid fully disordered, at high temperature, and isn't the crystal's.", "An elastically stable crystal can still have unstable vibrations.", "The values leave out spin–orbit coupling.", "The remaining notes are on the crystal's structure and ground state.", "The gap in r²SCAN is typically 20 to 30% too narrow, by our tests."], "values": {"bulk_modulus_GPa": 89.7, "shear_modulus_GPa": 73.3, "young_modulus_GPa": 173, "poisson_ratio": 0.18, "elastically_stable": true, "elastic_constants_GPa": {"C11": 195, "C12": 53.0, "C13": 36.7, "C33": 169, "C44": 70.2, "C66": 83.3}, "density_g_per_cm3": 4.33, "hydrostatic_bulk_modulus_GPa": 89.2, "bulk_modulus_bounds_GPa": [89.2, 90.1], "shear_modulus_bounds_GPa": [73.1, 73.5], "universal_anisotropy_index": 0.04, "bulk_over_shear_modulus": 1.22, "young_moduli_along_x_y_z_GPa": [176, 176, 158], "linear_compressibilities_along_x_y_z_per_TPa": [3.38, 3.38, 4.44], "longitudinal_sound_speed_km_per_s": 6.58, "transverse_sound_speed_km_per_s": 4.11, "mean_sound_speed_km_per_s": 4.53, "debye_temperature_K": 630, "minimum_lattice_thermal_conductivity_W_per_m_K": 1.8}, "structure": {"origin_choice": 2, "cell": {"a": 6.645, "c": 4.889}, "sites": [["Li", "4d", 0.25, 0.25, 0.1701], ["Li", "8f", 0.537, 0.463, 0.25], ["W", "2a", 0.75, 0.25, 0.75], ["N", "8g", 0.25, 0.5087, 0.4499]], "relaxed_in": "r²SCAN", "starting_structure": "a calculated one from the Materials Project"}, "ground_state": {"method": "r²SCAN", "program": "dft", "energy_above_hull_meV_per_atom": 0, "magnetic_order": "none"}, "run_times": {"this_property": ["r²SCAN relaxation in a fixed cell for the elastic constants, 5 runs (22 atoms, 90 k-points): from 6 s (1 step) to 13 s (5 steps) on 16 vCPUs (AMD EPYC), summing to 49 s."]}}